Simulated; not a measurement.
{"film": "amorphous Ga–Zn oxide (Ga:Zn = 2:1)", "defect": "an oxygen vacancy", "method": "Plane-wave PAW DFT in VASP 6.6.1, with the potentials In_d, Ga_d_GW, Zn, O and H, at 450 eV, in a periodic amorphous cell of about 72 metal atoms, made self-consistent at the one k-point (¼, ¼, ¼). Each run begins with a rough one in PBEsol, which in a charged cell gives a BRMIX warning, as it starts from neutral atoms. Every run is a single point at a structure that r²SCAN relaxed in our DFT code, in a cell that a learned potential had quenched. A defect's structure is a minimum from a search about one site. It needn't be the lowest there, nor its charge the stable one. The cell has one defect for about 100 O, and a uniform background cancels any charge. Its O are matched to the perfect film's by the least movement, which also names any vacant site, and a distance from the defect is from the nearest of that site and its H. The O K edge is the absorption of X-rays by one O's 1s electron, in the dipole approximation, as the mean of three polarisations. The cell is made self-consistent, without spin, with a whole 1s electron or half of one taken from that O and from the cell, in the meta-GGA r²SCAN or LAK. With that density held, the empty levels are found at four special k-points. A line's energy is its level, plus the cost in total energy of the whole hole in the same functional, plus one constant for each method, which puts crystalline ZnO's highest peak at 537.6 eV, the median of seven published spectra, which span 1.1 eV. Lines are Gaussians, 1 eV wide at half height, and there are no vibrations or excitations of a second electron. Everything is for 528 to 548 eV. The edge is where the cross-section first reaches 0.25 Mb, the mean energy is weighted by it, and a peak is a maximum that stands out by 3% of the highest. An initial-state shift is the depth of r²SCAN's 1s level with no hole, less the mean in the perfect cell. For that, the levels of the half of the atoms that lie furthest from the defect are aligned with the perfect cell's. The O is the hydroxyl's, or at a vacancy the one within 4 Å whose level the vacancy changes most, up or down. It's compared with the O at the same site of the perfect film. A film's spectrum would be the mean over all its O. In, Ga and Zn count as bonded to O within 2.65, 2.35 and 2.5 Å, and to H within 2.45, 2.2 and 2.25, and H to O within 1.3. Sites with no such form, which can be most of them, give no value. Two sites that lead to one form count once, and a quantity is over those that have it in all its methods.", "film's_making": "The film is modelled by 8 cubic, periodic and stoichiometric cells of 168 atoms, with no surface and no hydrogen of their own. A learned potential cooled each from a melt, at 10 K/ps from 1,900 to 700 K, at no pressure. r²SCAN relaxed the cells to zero pressure, though a cube keeps a shear stress of about 1 GPa, and aged them: it put a vacancy (neutral, and +2) or a proton at each O, or a hydride beside each metal atom, relaxed, undid that and relaxed again, and kept any form that was over 0.04 eV lower with no O–O or metal–metal bond. A wider search can still find lower ones. A sputtered or ALD film isn't made so, and its structure may differ.", "known_errors": "At three sites in r²SCAN with a whole hole, a 3×3×3 mesh in place of the four k-points changed the cross-section by 1% on average, and moved the edge and peaks by at most 0.1 eV, though a faint peak can come or go. No larger cell was tried, and no second code has repeated a spectrum.", "lab_check": "Six measured peaks of crystalline β-Ga₂O₃, In₂O₃ and Mg(OH)₂ were compared with our nearest ones. On the scale that we had fixed beforehand, from the highest peaks of ZnO and MgO, r²SCAN's with a whole hole were 1.0 eV off on average, or 30% of the peaks' spacing, which misses our bar of 15%. That matched different peaks of MgO, so after seeing the spectra we set the scale here on ZnO alone. On it the miss is 0.5 eV (15%) with a whole hole in either functional, which is no fresh test. Half a hole does as well on the oxides, but gives no separate first peak in the hydroxide. The heights weren't checked, and we found no measured spectrum of a film like these or of a defect.", "summary_of": "O K edges", "density_g/cm³": 5.08, "cells": 8, "the change from the perfect film in the edge of the most changed O within 4 Å at charge +2, in eV": {"values": 34, "how_many_of_those_are_of_a_form_that": {"leaves a lasting rearrangement of the film": 15, "lies over another that a wider search found at its site": 3}, "mean": {"r²SCAN, whole hole": 0.01, "r²SCAN, half a hole": 0.01, "LAK, whole hole": -0.02}, "standard_deviation": {"r²SCAN, whole hole": 0.44, "r²SCAN, half a hole": 0.43, "LAK, whole hole": 0.45}, "least": {"r²SCAN, whole hole": -1.34, "r²SCAN, half a hole": -1.29, "LAK, whole hole": -1.39}, "most": {"r²SCAN, whole hole": 0.67, "r²SCAN, half a hole": 0.71, "LAK, whole hole": 0.66}, "mean_by_the_atom's_neighbours,_or_for_a_hydroxyl's_H_by_its_O's": {"Ga2Zn (14 values)": {"r²SCAN, whole hole": -0.02, "r²SCAN, half a hole": -0.03, "LAK, whole hole": -0.04}, "Ga2Zn2 (3 values)": {"r²SCAN, whole hole": 0.41, "r²SCAN, half a hole": 0.46, "LAK, whole hole": 0.37}, "Ga3 (9 values)": {"r²SCAN, whole hole": 0.28, "r²SCAN, half a hole": 0.29, "LAK, whole hole": 0.26}, "Ga3Zn (3 values)": {"r²SCAN, whole hole": -0.5, "r²SCAN, half a hole": -0.51, "LAK, whole hole": -0.62}, "GaZn3 (3 values)": {"r²SCAN, whole hole": 0.07, "r²SCAN, half a hole": 0.08, "LAK, whole hole": 0.09}}}, "the change from the perfect film in the edge of the most changed O within 4 Å at charge 0, in eV": {"values": 32, "how_many_of_those_are_of_a_form_that": {"leaves a lasting rearrangement of the film": 8}, "mean": {"r²SCAN, whole hole": -0.33, "r²SCAN, half a hole": -0.43, "LAK, whole hole": -0.33}, "standard_deviation": {"r²SCAN, whole hole": 0.42, "r²SCAN, half a hole": 0.44, "LAK, whole hole": 0.41}, "least": {"r²SCAN, whole hole": -1.07, "r²SCAN, half a hole": -1.41, "LAK, whole hole": -1.08}, "most": {"r²SCAN, whole hole": 0.56, "r²SCAN, half a hole": 0.45, "LAK, whole hole": 0.54}, "mean_by_the_atom's_neighbours,_or_for_a_hydroxyl's_H_by_its_O's": {"Ga2Zn (11 values)": {"r²SCAN, whole hole": -0.31, "r²SCAN, half a hole": -0.37, "LAK, whole hole": -0.31}, "Ga3 (13 values)": {"r²SCAN, whole hole": -0.47, "r²SCAN, half a hole": -0.56, "LAK, whole hole": -0.46}, "GaZn3 (3 values)": {"r²SCAN, whole hole": -0.14, "r²SCAN, half a hole": -0.31, "LAK, whole hole": -0.15}}}, "the change from the perfect film in the mean energy of the most changed O within 4 Å at charge +2, in eV": {"values": 34, "how_many_of_those_are_of_a_form_that": {"leaves a lasting rearrangement of the film": 15, "lies over another that a wider search found at its site": 3}, "mean": {"r²SCAN, whole hole": -0.15, "r²SCAN, half a hole": -0.16, "LAK, whole hole": -0.16}, "standard_deviation": {"r²SCAN, whole hole": 0.32, "r²SCAN, half a hole": 0.32, "LAK, whole hole": 0.32}, "least": {"r²SCAN, whole hole": -0.96, "r²SCAN, half a hole": -0.98, "LAK, whole hole": -0.99}, "most": {"r²SCAN, whole hole": 0.59, "r²SCAN, half a hole": 0.53, "LAK, whole hole": 0.62}, "mean_by_the_atom's_neighbours,_or_for_a_hydroxyl's_H_by_its_O's": {"Ga2Zn (14 values)": {"r²SCAN, whole hole": -0.07, "r²SCAN, half a hole": -0.06, "LAK, whole hole": -0.09}, "Ga2Zn2 (3 values)": {"r²SCAN, whole hole": -0.12, "r²SCAN, half a hole": -0.08, "LAK, whole hole": -0.12}, "Ga3 (9 values)": {"r²SCAN, whole hole": -0.24, "r²SCAN, half a hole": -0.27, "LAK, whole hole": -0.27}, "Ga3Zn (3 values)": {"r²SCAN, whole hole": 0.06, "r²SCAN, half a hole": -0.05, "LAK, whole hole": 0.05}, "GaZn3 (3 values)": {"r²SCAN, whole hole": -0.51, "r²SCAN, half a hole": -0.51, "LAK, whole hole": -0.49}}}, "the change from the perfect film in the mean energy of the most changed O within 4 Å at charge 0, in eV": {"values": 32, "how_many_of_those_are_of_a_form_that": {"leaves a lasting rearrangement of the film": 8}, "mean": {"r²SCAN, whole hole": 0.03, "r²SCAN, half a hole": -0.05, "LAK, whole hole": 0.03}, "standard_deviation": {"r²SCAN, whole hole": 0.17, "r²SCAN, half a hole": 0.2, "LAK, whole hole": 0.17}, "least": {"r²SCAN, whole hole": -0.36, "r²SCAN, half a hole": -0.48, "LAK, whole hole": -0.34}, "most": {"r²SCAN, whole hole": 0.37, "r²SCAN, half a hole": 0.39, "LAK, whole hole": 0.38}, "mean_by_the_atom's_neighbours,_or_for_a_hydroxyl's_H_by_its_O's": {"Ga2Zn (11 values)": {"r²SCAN, whole hole": 0.11, "r²SCAN, half a hole": 0.03, "LAK, whole hole": 0.11}, "Ga3 (13 values)": {"r²SCAN, whole hole": 0.02, "r²SCAN, half a hole": -0.05, "LAK, whole hole": 0.02}, "GaZn3 (3 values)": {"r²SCAN, whole hole": -0.2, "r²SCAN, half a hole": -0.34, "LAK, whole hole": -0.21}}}, "the edge of the most changed O within 4 Å at charge +2, in eV": {"values": 34, "how_many_of_those_are_of_a_form_that": {"leaves a lasting rearrangement of the film": 15, "lies over another that a wider search found at its site": 3}, "mean": {"r²SCAN, whole hole": 532.58, "r²SCAN, half a hole": 532.63, "LAK, whole hole": 532.47}, "standard_deviation": {"r²SCAN, whole hole": 0.37, "r²SCAN, half a hole": 0.37, "LAK, whole hole": 0.38}, "least": {"r²SCAN, whole hole": 531.51, "r²SCAN, half a hole": 531.65, "LAK, whole hole": 531.45}, "most": {"r²SCAN, whole hole": 533.19, "r²SCAN, half a hole": 533.32, "LAK, whole hole": 533.12}, "mean_by_the_atom's_neighbours,_or_for_a_hydroxyl's_H_by_its_O's": {"Ga2Zn (14 values)": {"r²SCAN, whole hole": 532.56, "r²SCAN, half a hole": 532.61, "LAK, whole hole": 532.46}, "Ga2Zn2 (3 values)": {"r²SCAN, whole hole": 532.93, "r²SCAN, half a hole": 532.95, "LAK, whole hole": 532.82}, "Ga3 (9 values)": {"r²SCAN, whole hole": 532.73, "r²SCAN, half a hole": 532.78, "LAK, whole hole": 532.63}, "Ga3Zn (3 values)": {"r²SCAN, whole hole": 532.72, "r²SCAN, half a hole": 532.82, "LAK, whole hole": 532.53}, "GaZn3 (3 values)": {"r²SCAN, whole hole": 532.28, "r²SCAN, half a hole": 532.26, "LAK, whole hole": 532.11}}}, "the edge of the most changed O within 4 Å at charge 0, in eV": {"values": 32, "how_many_of_those_are_of_a_form_that": {"leaves a lasting rearrangement of the film": 8}, "mean": {"r²SCAN, whole hole": 532.34, "r²SCAN, half a hole": 532.31, "LAK, whole hole": 532.27}, "standard_deviation": {"r²SCAN, whole hole": 0.46, "r²SCAN, half a hole": 0.5, "LAK, whole hole": 0.48}, "least": {"r²SCAN, whole hole": 531.36, "r²SCAN, half a hole": 531.16, "LAK, whole hole": 531.24}, "most": {"r²SCAN, whole hole": 533.18, "r²SCAN, half a hole": 533.13, "LAK, whole hole": 533.14}, "mean_by_the_atom's_neighbours,_or_for_a_hydroxyl's_H_by_its_O's": {"Ga2Zn (11 values)": {"r²SCAN, whole hole": 532.21, "r²SCAN, half a hole": 532.2, "LAK, whole hole": 532.12}, "Ga3 (13 values)": {"r²SCAN, whole hole": 532.58, "r²SCAN, half a hole": 532.57, "LAK, whole hole": 532.54}, "GaZn3 (3 values)": {"r²SCAN, whole hole": 532.15, "r²SCAN, half a hole": 532.09, "LAK, whole hole": 532.03}}}, "the mean energy of the most changed O within 4 Å at charge +2, in eV": {"values": 34, "how_many_of_those_are_of_a_form_that": {"leaves a lasting rearrangement of the film": 15, "lies over another that a wider search found at its site": 3}, "mean": {"r²SCAN, whole hole": 538.69, "r²SCAN, half a hole": 539.1, "LAK, whole hole": 538.63}, "standard_deviation": {"r²SCAN, whole hole": 0.21, "r²SCAN, half a hole": 0.26, "LAK, whole hole": 0.22}, "most": {"r²SCAN, whole hole": 539.14, "r²SCAN, half a hole": 539.59, "LAK, whole hole": 539.12}, "mean_by_the_atom's_neighbours,_or_for_a_hydroxyl's_H_by_its_O's": {"Ga2Zn (14 values)": {"r²SCAN, whole hole": 538.67, "r²SCAN, half a hole": 539.09, "LAK, whole hole": 538.6}, "Ga2Zn2 (3 values)": {"r²SCAN, whole hole": 538.67, "r²SCAN, half a hole": 539.08, "LAK, whole hole": 538.64}, "Ga3 (9 values)": {"r²SCAN, whole hole": 538.78, "r²SCAN, half a hole": 539.17, "LAK, whole hole": 538.73}, "Ga3Zn (3 values)": {"r²SCAN, whole hole": 538.83, "r²SCAN, half a hole": 539.25, "LAK, whole hole": 538.79}, "GaZn3 (3 values)": {"r²SCAN, whole hole": 538.45, "r²SCAN, half a hole": 538.8, "LAK, whole hole": 538.38}}}, "the mean energy of the most changed O within 4 Å at charge 0, in eV": {"values": 32, "how_many_of_those_are_of_a_form_that": {"leaves a lasting rearrangement of the film": 8}, "mean": {"r²SCAN, whole hole": 538.75, "r²SCAN, half a hole": 539.1, "LAK, whole hole": 538.71}, "standard_deviation": {"r²SCAN, whole hole": 0.22, "r²SCAN, half a hole": 0.26, "LAK, whole hole": 0.24}, "least": {"r²SCAN, whole hole": 538.28, "r²SCAN, half a hole": 538.56, "LAK, whole hole": 538.21}, "most": {"r²SCAN, whole hole": 539.26, "r²SCAN, half a hole": 539.72, "LAK, whole hole": 539.26}, "mean_by_the_atom's_neighbours,_or_for_a_hydroxyl's_H_by_its_O's": {"Ga2Zn (11 values)": {"r²SCAN, whole hole": 538.79, "r²SCAN, half a hole": 539.14, "LAK, whole hole": 538.74}, "Ga3 (13 values)": {"r²SCAN, whole hole": 538.78, "r²SCAN, half a hole": 539.19, "LAK, whole hole": 538.77}, "GaZn3 (3 values)": {"r²SCAN, whole hole": 538.47, "r²SCAN, half a hole": 538.7, "LAK, whole hole": 538.39}}}}